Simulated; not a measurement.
{"material": "amorphous SiO₂/largely crystalline HfO₂ with an oxide layer of 75% Na and 25% In", "family": "dipole layers between amorphous silica and largely crystalline hafnia", "design": {"dopant": "In", "codopant": "Na", "share": 75}, "added_cations_1e14_per_cm2": {"In": 1.81, "Na": 5.44}, "method": "Learned potentials made this structure. NEP89 quenched the two films, and PET-MAD relaxed them, and then, with every mass set to 25 u, melted the middle of the stack at 5000 K, held it at 3200 K for 4.5 ps, cooled it to 1400 K in 9 ps and then to 100 K, and relaxed it. r²SCAN at 500 eV (PAW, Γ point, dipole correction) then relaxed it for up to 12 steps, towards 0.12 eV/Å. Atoms tagged 0 stayed where the potentials put them, and those tagged 2 moved as one body. The undoped stacks' and crystalline oxides' values were calculated beforehand in the DFT code, with the same PAW files. A threshold shift is the vacuum step of a blank, which is the same stack with a layer of HfO₂, less this stack's.", "check_against_measurements": "This method missed its check: for six elements, differences between mean shifts were 0.32 V off, where 0.25 was allowed and predicting no change gives 0.44. That supports a large change's direction, and not its size. The other quantities are unchecked. No measured shift was compared for In. No measured shift was compared for Na.", "limits": "There is no silicon channel, gate metal or fixed charge, and the layer was put at the interface by hand. The potentials have no explicit long-range electrostatics. PET-MAD's energies favour large dipoles more than r²SCAN's do, so it probably exaggerates differences between layers. The slab's free faces can set its gap. The melt's height is fixed by an assumed volume for each oxide, which the added thickness mostly repeats.", "note": "This is one small glass. Its step scatters from glass to glass by 0.6 to 1.2 V, depending on the layer, so only the mean of many is a prediction. A state's shares are as the DFT code divides it among the atoms, and another division would give other shares.", "zero_of_the_shifts": "The blank only adds HfO₂ to HfO₂, which should shift nothing, yet its vacuum step lies 0.26 ± 0.05 V from that of the stack with no layer, for an unknown cause. So the zero of these shifts is unsure by about that much, and those from the blank were mostly more negative than the measured ones.", "threshold_shift_of_all_cells_V": {"mean": -1.382, "standard_error": 0.087, "cells": 126, "mean_from_the_stack_with_no_layer": -1.115}, "r2SCAN": {"vacuum_step_hafnia_less_silica_eV": -0.204, "slab_gap_eV": 4.047, "highest_filled_state_shares": {"Si": 0.0, "O": 0.95, "Hf": 0.05, "Na": 0.0, "In": 0.0}, "lowest_empty_state_shares": {"Si": 0.09, "O": 0.6, "Hf": 0.09, "Na": 0.09, "In": 0.14}, "threshold_shift_V": -1.818, "largest_force_left_eV_per_angstrom": 0.09, "dopants": {"In": {"effective_coordination_number": 4.48, "oxygen_bond_angstrom": 2.112, "share_of_its_oxygens_on_Si": 0.6, "share_of_its_oxygens_on_Hf": 0.5}, "Na": {"effective_coordination_number": 4.5, "oxygen_bond_angstrom": 2.392, "share_of_its_oxygens_on_Si": 0.26, "share_of_its_oxygens_on_Hf": 0.74}}, "Si_O_Si_bridges": 45, "oxygens_on_one_Si": 6, "O_O_bonds": 0}, "structure_from_the_learned_potentials": {"cell_angstrom": [10.5, 10.5, 28.0], "elements": "Si O O Si O O Si O O O O O O O O O O O Si Si O Si O O O O Si Si O O Si O O Si Si O Si O Si Si O O O O Si Si O O O O O O O Si Si O O O Si Si Si O O Si O O O Si O O O Si O Hf Hf O Hf O O O Hf O O Hf O O O O O O Hf Hf Hf O O O O Hf O Hf Hf O O Hf Hf O O Hf O Hf Hf O Hf O Hf O Hf O O O O O Hf O O Hf O O O Hf O O O O O O O O O O O Hf O Hf Na Na O In O Na O Na O Na O In O Na", "tags": "11011001011100100110111101100100010001010000011110010010001101101000101011122212211221222112121122221112122112222112111122112212112121122122111211111111111111", "positions_angstrom": [[3.989, 9.85, 11.38], [3.489, 6.646, 9.725], [6.627, 9.704, 5.286], [9.253, 1.979, 11.789], [9.604, 6.013, 11.334], [6.718, 4.893, 7.48], [4.509, 2.993, 8.193], [5.863, 2.967, 9.108], [7.6, 8.615, 7.578], [0.11, 1.035, 12.208], [7.363, 5.819, 12.354], [6.748, 9.665, 9.993], [5.556, 5.339, 5.143], [1.045, 4.351, 5.804], [4.004, 9.849, 9.772], [8.348, 3.036, 8.143], [1.243, 9.675, 5.417], [7.581, 4.643, 10.074], [0.634, 6.114, 10.767], [0.204, 8.68, 6.193], [3.793, 8.31, 11.838], [6.941, 10.2, 11.533], [2.739, 0.234, 11.977], [0.559, 7.314, 9.696], [4.457, 6.346, 7.262], [8.899, 3.106, 12.844], [3.391, 6.77, 11.365], [7.862, 9.688, 6.363], [9.864, 2.401, 6.106], [0.982, 4.649, 10.19], [4.021, 10.445, 8.303], [7.293, 3.114, 5.695], [2.915, 6.08, 5.17], [0.69, 3.119, 9.749], [3.371, 5.82, 8.325], [4.822, 3.277, 6.614], [7.117, 3.914, 8.724], [7.937, 0.992, 11.577], [1.555, 5.878, 6.059], [7.999, 5.995, 10.9], [3.652, 4.265, 8.742], [3.831, 10.454, 5.182], [1.917, 5.953, 7.64], [3.85, 1.557, 8.392], [6.113, 4.17, 6.141], [1.369, 0.682, 11.199], [7.576, 7.16, 9.862], [1.81, 6.558, 11.776], [5.365, 0.037, 11.956], [1.891, 1.73, 6.035], [5.171, 9.845, 7.321], [1.742, 2.052, 10.404], [8.015, 0.734, 6.851], [0.844, 2.901, 6.54], [7.249, 8.447, 14.035], [9.223, 9.119, 5.685], [2.683, 10.059, 7.467], [0.941, 3.118, 8.153], [0.197, 8.846, 9.38], [7.74, 8.642, 9.217], [2.395, 0.167, 5.98], [4.307, 5.736, 12.158], [5.793, 7.782, 14.246], [8.362, 2.306, 6.672], [1.055, 9.945, 10.195], [4.749, 7.971, 5.263], [0.517, 7.113, 5.802], [4.431, 6.442, 5.648], [9.17, 9.186, 9.734], [0.293, 8.938, 7.8], [9.758, 2.606, 10.344], [5.069, 9.499, 5.722], [4.693, 9.332, 17.03], [6.105, 2.068, 18.714], [8.27, 0.371, 16.363], [3.694, 9.105, 21.038], [4.812, 7.356, 21.327], [6.177, 0.354, 22.799], [9.347, 9.037, 16.982], [3.693, 5.61, 21.038], [4.809, 0.355, 21.324], [0.208, 6.622, 16.664], [7.447, 2.029, 15.689], [7.475, 9.099, 22.427], [3.694, 2.107, 21.036], [10.425, 7.411, 19.23], [8.945, 5.602, 21.039], [6.221, 2.099, 20.841], [8.619, 0.349, 22.849], [7.407, 9.758, 14.994], [8.722, 7.059, 16.494], [2.226, 9.104, 22.431], [0.244, 5.504, 18.486], [3.37, 3.857, 22.851], [3.023, 0.581, 15.273], [4.854, 3.746, 19.244], [8.619, 3.848, 22.848], [4.809, 3.858, 21.324], [8.624, 7.351, 22.855], [7.472, 2.099, 22.425], [3.486, 0.463, 17.085], [8.479, 7.463, 14.478], [2.929, 3.875, 15.671], [2.224, 2.106, 22.426], [1.512, 5.345, 15.577], [0.928, 3.856, 22.8], [8.946, 9.099, 21.038], [0.239, 9.204, 18.408], [2.294, 5.396, 18.003], [10.063, 7.351, 21.33], [10.059, 3.851, 21.325], [0.975, 9.094, 20.847], [7.474, 5.6, 22.427], [5.337, 5.152, 17.048], [5.929, 9.076, 18.521], [3.376, 7.358, 22.857], [0.337, 2.318, 18.017], [5.124, 7.296, 19.2], [4.885, 2.181, 17.063], [4.79, 0.376, 19.194], [6.222, 9.097, 20.843], [6.182, 7.351, 22.801], [3.587, 3.919, 17.555], [2.35, 2.135, 17.997], [6.178, 3.854, 22.799], [2.224, 5.606, 22.43], [10.287, 0.471, 19.169], [0.971, 2.099, 20.843], [8.161, 5.148, 15.549], [6.778, 3.828, 15.992], [6.222, 5.601, 20.842], [0.436, 5.057, 14.021], [0.972, 5.6, 20.845], [10.135, 3.747, 19.268], [8.57, 5.815, 18.161], [3.37, 0.357, 22.849], [8.944, 2.098, 21.035], [7.004, 7.612, 17.56], [0.932, 7.35, 22.806], [0.928, 0.356, 22.8], [10.084, 1.238, 16.522], [6.552, 5.718, 18.614], [2.044, 9.67, 17.839], [10.06, 0.35, 21.325], [5.963, 4.049, 12.002], [2.324, 0.55, 19.753], [7.19, 0.32, 18.09], [8.964, 5.132, 13.578], [3.026, 6.661, 15.167], [3.824, 8.944, 14.633], [5.641, 4.129, 14.367], [3.421, 7.38, 17.458], [7.18, 3.622, 18.093], [4.266, 2.306, 14.556], [7.46, 9.01, 12.49], [4.743, 5.986, 14.222], [0.411, 3.986, 16.896], [0.973, 1.797, 14.708]]}, "structure_after_r2SCAN": {"cell_angstrom": [10.5, 10.5, 28.0], "elements": "Si O O Si O O Si O O O O O O O O O O O Si Si O Si O O O O Si Si O O Si O O Si Si O Si O Si Si O O O O Si Si O O O O O O O Si Si O O O Si Si Si O O Si O O O Si O O O Si O Hf Hf O Hf O O O Hf O O Hf O O O O O O Hf Hf Hf O O O O Hf O Hf Hf O O Hf Hf O O Hf O Hf Hf O Hf O Hf O Hf O O O O O Hf O O Hf O O O Hf O O O O O O O O O O O Hf O Hf Na Na O In O Na O Na O Na O In O Na", "tags": "11011001011100100110111101100100010001010000011110010010001101101000101011122212211221222112121122221112122112222112111122112212112121122122111211111111111111", "positions_angstrom": [[3.97, 9.813, 11.37], [3.476, 6.652, 9.712], [6.627, 9.704, 5.286], [9.22, 1.894, 11.75], [9.546, 6.069, 11.309], [6.718, 4.893, 7.48], [4.509, 2.993, 8.193], [5.863, 2.969, 9.107], [7.6, 8.615, 7.578], [0.099, 0.991, 12.194], [7.27, 5.771, 12.287], [6.72, 9.66, 9.942], [5.556, 5.339, 5.143], [1.045, 4.351, 5.804], [3.99, 9.825, 9.76], [8.348, 3.036, 8.143], [1.243, 9.675, 5.417], [7.618, 4.629, 10.047], [0.583, 6.098, 10.767], [0.204, 8.68, 6.193], [3.759, 8.277, 11.829], [6.911, 10.109, 11.51], [2.731, 0.22, 11.944], [0.553, 7.276, 9.661], [4.457, 6.346, 7.262], [8.809, 3.04, 12.751], [3.358, 6.736, 11.356], [7.862, 9.688, 6.363], [9.864, 2.401, 6.106], [0.889, 4.613, 10.21], [4.021, 10.445, 8.303], [7.293, 3.114, 5.695], [2.915, 6.08, 5.17], [0.655, 3.083, 9.747], [3.371, 5.82, 8.325], [4.822, 3.277, 6.614], [7.117, 3.914, 8.724], [7.944, 0.86, 11.577], [1.555, 5.878, 6.059], [7.951, 6.0, 10.873], [3.652, 4.265, 8.742], [3.831, 10.454, 5.182], [1.917, 5.953, 7.64], [3.85, 1.557, 8.392], [6.113, 4.17, 6.141], [1.355, 0.654, 11.178], [7.496, 7.131, 9.81], [1.774, 6.548, 11.751], [5.351, -0.017, 11.945], [1.891, 1.73, 6.035], [5.171, 9.845, 7.321], [1.728, 2.034, 10.397], [8.015, 0.734, 6.851], [0.844, 2.901, 6.54], [7.194, 8.218, 13.901], [9.223, 9.119, 5.685], [2.683, 10.059, 7.467], [0.941, 3.118, 8.153], [0.179, 8.808, 9.378], [7.712, 8.617, 9.209], [2.395, 0.167, 5.98], [4.248, 5.662, 12.111], [5.758, 7.539, 14.153], [8.362, 2.306, 6.672], [1.034, 9.917, 10.18], [4.749, 7.971, 5.263], [0.517, 7.113, 5.802], [4.431, 6.442, 5.648], [9.15, 9.12, 9.741], [0.293, 8.938, 7.8], [9.734, 2.492, 10.293], [5.069, 9.499, 5.722], [4.626, 9.102, 16.807], [6.017, 1.834, 18.496], [8.223, 0.132, 16.212], [3.596, 8.873, 20.81], [4.713, 7.125, 21.098], [6.078, 0.122, 22.571], [9.285, 8.818, 16.835], [3.594, 5.378, 20.81], [4.711, 0.124, 21.096], [0.128, 6.393, 16.473], [7.387, 1.778, 15.528], [7.377, 8.867, 22.199], [3.596, 1.876, 20.808], [10.338, 7.17, 19.013], [8.846, 5.371, 20.81], [6.122, 1.868, 20.612], [8.521, 0.118, 22.621], [7.358, 9.526, 14.852], [8.65, 6.864, 16.357], [2.128, 8.872, 22.203], [0.156, 5.264, 18.288], [3.272, 3.626, 22.622], [2.962, 0.347, 15.059], [4.756, 3.524, 19.009], [8.521, 3.616, 22.62], [4.711, 3.627, 21.096], [8.526, 7.12, 22.627], [7.373, 1.867, 22.197], [3.432, 0.238, 16.866], [8.458, 7.259, 14.315], [2.865, 3.68, 15.428], [2.125, 1.874, 22.198], [1.44, 5.154, 15.381], [0.829, 3.624, 22.572], [8.848, 8.867, 20.809], [0.199, 8.975, 18.243], [2.21, 5.149, 17.792], [9.965, 7.119, 21.102], [9.961, 3.619, 21.097], [0.876, 8.863, 20.619], [7.376, 5.368, 22.199], [5.247, 4.93, 16.797], [5.832, 8.848, 18.317], [3.277, 7.126, 22.629], [0.269, 2.093, 17.786], [5.012, 7.067, 18.973], [4.82, 1.96, 16.826], [4.686, 0.16, 18.962], [6.124, 8.866, 20.615], [6.084, 7.12, 22.572], [3.501, 3.684, 17.324], [2.279, 1.905, 17.757], [6.079, 3.622, 22.57], [2.125, 5.375, 22.202], [10.212, 0.252, 18.943], [0.872, 1.868, 20.614], [8.043, 4.956, 15.413], [6.702, 3.567, 15.789], [6.123, 5.37, 20.614], [0.38, 4.945, 13.801], [0.874, 5.368, 20.616], [10.052, 3.502, 19.037], [8.482, 5.586, 17.983], [3.272, 0.126, 22.621], [8.845, 1.867, 20.806], [6.928, 7.398, 17.39], [0.834, 7.119, 22.577], [0.83, 0.124, 22.572], [10.024, 1.013, 16.297], [6.45, 5.489, 18.399], [1.986, 9.453, 17.638], [9.962, 0.118, 21.097], [5.893, 3.997, 11.874], [2.245, 0.357, 19.521], [7.108, 0.091, 17.912], [8.886, 5.05, 13.488], [2.951, 6.486, 15.04], [3.762, 8.687, 14.51], [5.577, 3.879, 14.156], [3.288, 7.18, 17.308], [7.075, 3.404, 17.885], [4.151, 2.092, 14.287], [7.381, 8.829, 12.368], [4.689, 5.747, 14.203], [0.35, 3.755, 16.666], [0.95, 1.508, 14.55]]}, "run_times": ["melt and quench of 2 cells with the learned potential PET-MAD, 64 runs (158 atoms): 2,750 to 7,012 s each on 4 vCPUs (AMD EPYC, Intel Xeon).", "r²SCAN relaxation, 126 runs (158 atoms): 117 to 786 s each on 16 vCPUs (AMD EPYC, Intel Xeon).", "HSE06 single point, 4 runs (158 atoms): 365 to 646 s each on 16 vCPUs (AMD EPYC)."]}